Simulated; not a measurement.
{"material": "AuIn₂ on GaAs(001)", "family": "metallic compounds on III–V and II–VI semiconductors", "design": {"semiconductor": "GaAs", "face": "(001)", "contact": "AuIn2"}, "name": "AuIn₂ on GaAs(001)", "semiconductor": "GaAs", "semiconductor_face": "(001)", "contact": "AuIn2", "contact_structure": "relaxed from COD 9009001", "contact_space_group": "Fm-3m", "spin": "none, so any magnetic order is left out", "terminating_element": null, "segregated_element": null, "method": "Periodic cells of alternating semiconductor and contact, each with two interfaces and its own orientation of the contact, which takes the strain. The learned potential PET-MAD chose each cell's endings and arrangement. Our DFT code then relaxed all but the semiconductor's middle in r²SCAN (PAW, 480 eV). A barrier joins r²SCAN's Fermi level to the bulk's HSE06 band edges through the electrostatic potential in that middle, with spin–orbit coupling in the valence edge. It and the interface energy are means of the cell's two interfaces. The interface energy is against the bulk semiconductor and the strained contact, whose strain energy is the learned potential's, at the chemical potentials given, and against the pure element for any added atoms. A relaxation has settled once its forces are under 0.12 eV/Å and the next step promises under 0.03 eV, or once they are under 0.35 eV/Å and two steps have gained under 0.03 eV.", "check_against_measurements": {"summary": "This method failed its comparison with measurements on such contacts. Against 47 published barriers of cleanly laid contacts on III–V crystals, nearly all pure metals and two on an antimony-covered face, it was 0.30 eV off (root mean square), and 0.19 eV too low on average. The difference between two contacts on one crystal was 0.22 eV off, which is worse than the 0.17 eV of predicting none, though the difference between two semiconductors under one metal did beat that. These compounds, the ordered alloys and interface energies are unchecked. So these values are this method's, and aren't known to be a real contact's.", "properties": {}}, "notes": ["arsenic's chemical potential is against its layers as r²SCAN relaxed them, which lie much further apart than in grey arsenic", "every interface is clean and at 0 K; the search lets the outer 3 to 4 Å of each crystal mix, which for a reactive metal can take up most or all of the contact, as that may be only 11 Å thick", "the search is short and can miss the lowest arrangement, and the barriers have no image lowering or band bending", "the k-mesh is shifted to leave out the zone's centre, so states at a band's very edge aren't sampled; a negative barrier means that the Fermi level lies in the band, and its size is rough", "VASP supplied the band edges' small steps from the k-mesh to the true extrema, and the spin–orbit shift"], "caution": "Some of these results are doubtful; see the notes after them.", "electron_barrier_eV": 0.85, "hole_barrier_eV": 0.37, "hse06_band_gap_eV": 1.23, "interface_energy_J_per_m2": 0.71, "values_are": "means over the cells", "cells_without_a_result": 0, "barrier_standard_error_eV": 0.08, "barrier_standard_error_is": "from the 0.14 eV by which such a contact's cells usually scatter", "chemical_potentials_against_the_elements_eV": {"Ga": -0.45, "As": -0.45, "Au": -0.47, "In": -0.23}, "cells": [{"contact_face": "(111)", "contact_strains_percent": [3.5, -0.4], "area_angstrom2": 96.5, "formula": "As49Au15Ga44In40", "electron_barrier_eV": 0.76, "hole_barrier_eV": 0.47, "interface_energy_J_per_m2": 0.66, "rough_electron_barriers_at_the_semiconductors_upper_and_lower_faces_from_the_field_in_its_middle_eV": [0.85, 0.67], "k_mesh": [4, 2, 1], "largest_force_eV_per_angstrom": 0.044, "relaxation_settled": true, "thickest_mixed_layer_angstrom": 0.0, "contact_atoms": 55, "contact_atoms_over_3.6_angstrom_from_the_semiconductors": 42, "structure_from_the_learned_potential": {"lattice_angstrom": [[-8.019, 0.0, 0.0], [-4.01, -12.029, 0.0], [-0.972, -0.376, 36.464]], "species": ["Au", "Au", "Au", "Au", "Au", "In", "In", "In", "In", "In", "In", "In", "In", "In", "In", "As", "As", "As", "As", "As", "As", "As", "Ga", "Ga", "Ga", "Ga", "Ga", "Ga", "As", "As", "As", "As", "As", "As", "Ga", "Ga", "Ga", "Ga", "Ga", "Ga", "As", "As", "As", "As", "As", "As", "Ga", "Ga", "Ga", "Ga", "Ga", "Ga", "As", "As", "As", "As", "As", "As", "Ga", "Ga", "Ga", "Ga", "Ga", "Ga", "As", "As", "As", "As", "As", "As", "Ga", "Ga", "Ga", "Ga", "Ga", "Ga", "As", "As", "As", "As", "As", "As", "Ga", "Ga", "Ga", "Ga", "Ga", "Ga", "As", "As", "As", "As", "As", "As", "Ga", "Ga", "Ga", "Ga", "Ga", "Ga", "As", "As", "As", "As", "As", "As", "Ga", "Ga", "In", "In", "In", "In", "In", "In", "In", "In", "In", "In", "Au", "Au", "Au", "Au", "Au", "In", "In", "In", "In", "In", "In", "In", "In", "In", "In", "Au", "Au", "Au", "Au", "Au", "In", "In", "In", "In", "In", "In", "In", "In", "In", "In"], "cartesian_positions_angstrom": [[-7.598, -2.437, -15.892], [-3.603, -9.6, -15.859], [-7.649, -7.153, -15.859], [-3.621, -4.866, -15.863], [-3.714, -0.017, -15.629], [-6.282, -9.602, -15.098], [-2.254, -2.441, -15.093], [-6.253, -4.81, -14.86], [-10.269, -7.21, -14.848], [-6.472, -0.011, -14.812], [-8.388, -3.784, -13.121], [-4.38, -8.27, -13.121], [-7.7, -7.838, -13.072], [-3.705, -4.198, -13.071], [-3.339, -0.009, -12.929], [-0.348, -0.011, -12.661], [-8.035, -5.855, -11.404], [-4.025, -6.19, -11.407], [-3.984, -2.089, -11.434], [-7.992, -9.954, -11.439], [-4.011, -10.097, -11.254], [-8.019, -1.952, -11.253], [-10.029, -6.087, -9.978], [-6.017, -5.951, -9.98], [-9.94, -10.07, -9.935], [-5.933, -1.967, -9.931], [-2.06, -2.041, -9.892], [-6.072, -9.999, -9.893], [-2.014, -4.07, -8.53], [-10.014, -8.055, -8.525], [-6.023, -7.969, -8.532], [-6.004, -3.984, -8.525], [-2.037, -0.005, -8.508], [-5.982, -0.004, -8.486], [-8.025, -4.011, -7.106], [-4.015, -8.024, -7.106], [-8.014, -8.016, -7.092], [-4.004, -4.017, -7.091], [-4.023, -12.031, -7.104], [-8.006, -12.031, -7.051], [-8.019, -6.013, -5.678], [-8.021, -2.006, -5.682], [-4.009, -6.023, -5.678], [-4.008, -2.017, -5.664], [-8.017, -10.018, -5.664], [-4.011, -10.029, -5.681], [-6.015, -10.024, -4.253], [-6.015, -6.015, -4.253], [-10.024, -10.024, -4.253], [-10.024, -6.015, -4.253], [-2.005, -2.005, -4.253], [-6.015, -2.005, -4.253], [-6.015, -8.019, -2.835], [-6.015, -4.01, -2.835], [-10.024, -8.019, -2.835], [-2.005, -4.01, -2.835], [-2.005, 0.0, -2.835], [-6.015, 0.0, -2.835], [-4.01, -12.029, -1.418], [-4.01, -8.019, -1.418], [-8.019, -12.029, -1.418], [-8.019, -8.019, -1.418], [-8.019, -4.01, -1.418], [-4.01, -4.01, -1.418], [-4.01, -10.024, 0.0], [-4.01, -6.015, 0.0], [-8.019, -10.024, 0.0], [-8.019, -6.015, 0.0], [-8.019, -2.005, 0.0], [-4.01, -2.005, 0.0], [-6.015, -2.005, 1.418], [-10.024, -10.024, 1.418], [-2.005, -2.005, 1.418], [-6.015, -10.024, 1.418], [-6.015, -6.015, 1.418], [-2.005, -6.015, 1.418], [-10.024, -12.029, 2.835], [-10.024, -8.019, 2.835], [-6.015, -12.029, 2.835], [-6.015, -8.019, 2.835], [-6.015, -4.01, 2.835], [-2.005, -4.01, 2.835], [-4.01, -4.01, 4.253], [-8.019, -12.029, 4.253], [-8.019, -4.01, 4.253], [-4.01, -12.029, 4.253], [-4.01, -8.019, 4.253], [-8.019, -8.019, 4.253], [-4.004, -2.015, 5.701], [-8.025, -10.025, 5.7], [-8.02, -2.011, 5.631], [-4.024, -10.026, 5.681], [-4.005, -6.008, 5.63], [-8.011, -6.006, 5.699], [-5.95, -5.948, 7.084], [-6.068, -2.038, 7.075], [-2.053, -5.972, 7.075], [-1.943, -2.065, 7.093], [-6.015, -10.025, 7.127], [-10.047, -10.025, 7.107], [-10.093, -7.984, 8.49], [-6.084, -0.034, 8.498], [-5.984, -7.958, 8.528], [-1.983, -0.056, 8.542], [-5.959, -3.984, 8.562], [-1.942, -4.035, 8.572], [-8.077, -7.526, 9.717], [-4.073, -0.511, 9.734], [-3.914, -3.242, 10.137], [-7.915, -4.786, 10.144], [-8.004, -0.251, 10.323], [-3.992, -7.77, 10.316], [-7.39, -10.023, 10.752], [-4.603, -10.024, 12.228], [-4.655, -5.317, 12.072], [-8.665, -2.674, 12.075], [-8.568, -7.588, 12.417], [-4.559, -0.392, 12.434], [-7.308, -5.07, 13.008], [-3.301, -2.906, 13.01], [-7.291, -0.361, 13.13], [-3.278, -7.64, 13.094], [-7.152, -10.009, 13.533], [-6.002, -2.785, 13.983], [-1.952, -0.491, 14.104], [-9.978, -10.014, 14.071], [-5.962, -7.499, 14.06], [-1.999, -5.204, 13.947], [-3.282, -7.622, 15.95], [-7.3, -5.152, 15.887], [-3.305, -2.806, 15.9], [-7.294, -0.384, 15.994], [-7.304, -10.028, 16.253], [-10.019, -10.033, 16.914], [-5.971, -7.519, 16.87], [-1.978, -5.223, 16.776], [-5.963, -2.754, 16.842], [-1.989, -0.456, 16.936], [-4.652, -5.148, 17.75], [-8.671, -2.851, 17.72], [-4.68, -0.407, 17.954], [-4.671, -9.987, 17.766], [-8.676, -7.584, 17.758], [-9.956, -9.995, 19.751], [-5.92, -7.558, 19.684], [-1.907, -5.213, 19.629], [-5.938, -2.802, 19.705], [-1.895, -0.389, 19.732]]}, "structure_relaxed_in_r2scan": {"lattice_angstrom": [[-8.019, 0.0, 0.0], [-4.01, -12.029, 0.0], [-0.94, -0.384, 36.536]], "species": ["Au", "Au", "Au", "Au", "Au", "In", "In", "In", "In", "In", "In", "In", "In", "In", "In", "As", "As", "As", "As", "As", "As", "As", "Ga", "Ga", "Ga", "Ga", "Ga", "Ga", "As", "As", "As", "As", "As", "As", "Ga", "Ga", "Ga", "Ga", "Ga", "Ga", "As", "As", "As", "As", "As", "As", "Ga", "Ga", "Ga", "Ga", "Ga", "Ga", "As", "As", "As", "As", "As", "As", "Ga", "Ga", "Ga", "Ga", "Ga", "Ga", "As", "As", "As", "As", "As", "As", "Ga", "Ga", "Ga", "Ga", "Ga", "Ga", "As", "As", "As", "As", "As", "As", "Ga", "Ga", "Ga", "Ga", "Ga", "Ga", "As", "As", "As", "As", "As", "As", "Ga", "Ga", "Ga", "Ga", "Ga", "Ga", "As", "As", "As", "As", "As", "As", "Ga", "Ga", "In", "In", "In", "In", "In", "In", "In", "In", "In", "In", "Au", "Au", "Au", "Au", "Au", "In", "In", "In", "In", "In", "In", "In", "In", "In", "In", "Au", "Au", "Au", "Au", "Au", "In", "In", "In", "In", "In", "In", "In", "In", "In", "In"], "cartesian_positions_angstrom": [[-7.674, -2.487, -15.905], [-3.677, -9.573, -15.92], [-7.69, -7.201, -15.85], [-3.668, -4.813, -15.855], [-3.773, 0.004, -15.664], [-6.322, -9.641, -15.105], [-2.31, -2.4, -15.104], [-6.281, -4.864, -14.828], [-10.296, -7.201, -14.838], [-6.53, -0.01, -14.916], [-8.429, -3.787, -13.095], [-4.423, -8.25, -13.094], [-7.655, -7.836, -13.054], [-3.661, -4.205, -13.055], [-3.248, -0.011, -12.951], [-0.307, -0.002, -12.642], [-8.031, -5.853, -11.38], [-4.019, -6.186, -11.377], [-3.988, -2.073, -11.443], [-7.986, -9.972, -11.446], [-3.99, -10.094, -11.237], [-8.011, -1.941, -11.236], [-10.026, -6.093, -9.965], [-6.015, -5.944, -9.967], [-9.924, -10.082, -9.934], [-5.923, -1.959, -9.93], [-2.067, -2.037, -9.901], [-6.068, -10.002, -9.904], [-2.008, -4.064, -8.525], [-10.001, -8.064, -8.518], [-6.018, -7.973, -8.528], [-5.998, -3.976, -8.516], [-2.035, -0.004, -8.504], [-5.974, -0.004, -8.472], [-8.02, -4.011, -7.107], [-4.008, -8.023, -7.112], [-8.006, -8.016, -7.09], [-3.999, -4.02, -7.091], [-4.02, -12.032, -7.106], [-8.002, -12.033, -7.045], [-8.017, -6.011, -5.675], [-8.021, -2.006, -5.681], [-4.007, -6.024, -5.676], [-4.005, -2.02, -5.661], [-8.015, -10.015, -5.661], [-4.011, -10.025, -5.682], [-6.015, -10.024, -4.253], [-6.015, -6.015, -4.253], [-10.024, -10.024, -4.253], [-10.024, -6.015, -4.253], [-2.005, -2.005, -4.253], [-6.015, -2.005, -4.253], [-6.015, -8.019, -2.835], [-6.015, -4.01, -2.835], [-10.024, -8.019, -2.835], [-2.005, -4.01, -2.835], [-2.005, 0.0, -2.835], [-6.015, 0.0, -2.835], [-4.01, -12.029, -1.418], [-4.01, -8.019, -1.418], [-8.019, -12.029, -1.418], [-8.019, -8.019, -1.418], [-8.019, -4.01, -1.418], [-4.01, -4.01, -1.418], [-4.01, -10.024, 0.0], [-4.01, -6.015, 0.0], [-8.019, -10.024, 0.0], [-8.019, -6.015, 0.0], [-8.019, -2.005, 0.0], [-4.01, -2.005, 0.0], [-6.015, -2.005, 1.418], [-10.024, -10.024, 1.418], [-2.005, -2.005, 1.418], [-6.015, -10.024, 1.418], [-6.015, -6.015, 1.418], [-2.005, -6.015, 1.418], [-10.024, -12.029, 2.835], [-10.024, -8.019, 2.835], [-6.015, -12.029, 2.835], [-6.015, -8.019, 2.835], [-6.015, -4.01, 2.835], [-2.005, -4.01, 2.835], [-4.01, -4.01, 4.253], [-8.019, -12.029, 4.253], [-8.019, -4.01, 4.253], [-4.01, -12.029, 4.253], [-4.01, -8.019, 4.253], [-8.019, -8.019, 4.253], [-4.01, -2.013, 5.69], [-8.017, -10.024, 5.692], [-8.024, -2.007, 5.626], [-4.023, -10.026, 5.681], [-4.008, -6.011, 5.622], [-8.012, -6.004, 5.688], [-5.958, -5.945, 7.077], [-6.068, -2.039, 7.071], [-2.051, -5.975, 7.061], [-1.956, -2.076, 7.08], [-6.013, -10.024, 7.134], [-10.036, -10.025, 7.098], [-10.071, -7.984, 8.457], [-6.072, -0.03, 8.475], [-5.988, -7.955, 8.522], [-1.996, -0.063, 8.526], [-5.922, -3.978, 8.543], [-1.915, -4.042, 8.544], [-8.08, -7.51, 9.746], [-4.082, -0.502, 9.771], [-3.874, -3.271, 10.14], [-7.886, -4.756, 10.14], [-8.001, -0.267, 10.288], [-3.966, -7.784, 10.284], [-7.324, -10.022, 10.727], [-4.605, -10.032, 12.179], [-4.643, -5.324, 12.086], [-8.662, -2.682, 12.067], [-8.568, -7.587, 12.425], [-4.566, -0.393, 12.45], [-7.295, -5.073, 13.033], [-3.279, -2.916, 13.038], [-7.3, -0.382, 13.116], [-3.281, -7.671, 13.076], [-7.114, -10.016, 13.516], [-5.986, -2.79, 14.036], [-1.934, -0.506, 14.129], [-9.969, -10.04, 14.089], [-5.945, -7.504, 14.081], [-1.986, -5.246, 14.003], [-3.315, -7.588, 15.923], [-7.318, -5.131, 15.89], [-3.327, -2.833, 15.901], [-7.305, -0.379, 15.988], [-7.303, -10.01, 16.233], [-10.021, -10.013, 16.908], [-6.022, -7.484, 16.871], [-1.993, -5.244, 16.816], [-5.991, -2.746, 16.895], [-2.026, -0.466, 16.93], [-4.652, -5.141, 17.849], [-8.674, -2.866, 17.802], [-4.7, -0.403, 17.985], [-4.654, -9.958, 17.804], [-8.693, -7.59, 17.864], [-9.98, -9.983, 19.752], [-5.964, -7.514, 19.671], [-1.953, -5.248, 19.653], [-5.977, -2.769, 19.738], [-1.94, -0.388, 19.714]]}}, {"contact_face": "(110)", "contact_strains_percent": [5.7, -0.4], "area_angstrom2": 96.5, "formula": "As54Au16Ga48In35", "electron_barrier_eV": 0.92, "hole_barrier_eV": 0.3, "interface_energy_J_per_m2": 0.69, "rough_electron_barriers_at_the_semiconductors_upper_and_lower_faces_from_the_field_in_its_middle_eV": [1.01, 0.83], "k_mesh": [4, 2, 1], "largest_force_eV_per_angstrom": 0.038, "relaxation_settled": true, "thickest_mixed_layer_angstrom": 0.0, "contact_atoms": 51, "contact_atoms_over_3.6_angstrom_from_the_semiconductors": 37, "structure_from_the_learned_potential": {"lattice_angstrom": [[8.019, 0.0, 0.0], [0.0, 12.029, 0.0], [1.279, 2.042, 37.54]], "species": ["In", "In", "Au", "Au", "In", "In", "In", "In", "Au", "Au", "In", "In", "Au", "Au", "In", "In", "In", "In", "As", "As", "As", "As", "As", "As", "Ga", "Ga", "Ga", "Ga", "Ga", "Ga", "As", "As", "As", "As", "As", "As", "Ga", "Ga", "Ga", "Ga", "Ga", "Ga", "As", "As", "As", "As", "As", "As", "Ga", "Ga", "Ga", "Ga", "Ga", "Ga", "As", "As", "As", "As", "As", "As", "Ga", "Ga", "Ga", "Ga", "Ga", "Ga", "As", "As", "As", "As", "As", "As", "Ga", "Ga", "Ga", "Ga", "Ga", "Ga", "As", "As", "As", "As", "As", "As", "Ga", "Ga", "Ga", "Ga", "Ga", "Ga", "As", "As", "As", "As", "As", "As", "Ga", "Ga", "Ga", "Ga", "Ga", "Ga", "As", "As", "As", "As", "As", "As", "Ga", "Ga", "Ga", "Ga", "Ga", "Ga", "As", "As", "As", "As", "As", "As", "In", "In", "In", "In", "In", "Au", "In", "In", "In", "In", "Au", "Au", "In", "In", "Au", "In", "In", "In", "In", "In", "In", "Au", "Au", "Au", "In", "In", "In", "In", "In", "In", "Au", "Au", "Au"], "cartesian_positions_angstrom": [[4.365, 2.775, -15.976], [7.671, 5.248, -15.979], [4.525, 11.987, -15.498], [7.521, 8.051, -15.524], [7.379, 10.831, -15.334], [4.658, 9.191, -15.367], [2.273, 6.9, -15.332], [1.764, 1.092, -15.292], [2.005, 3.998, -15.184], [6.024, 4.006, -14.196], [6.121, 1.32, -13.641], [5.926, 6.693, -13.653], [3.548, 7.961, -13.14], [0.471, 0.04, -13.116], [3.288, 11.851, -12.934], [0.74, 8.183, -12.956], [3.595, 3.974, -12.872], [0.421, 4.029, -12.868], [3.939, 9.823, -11.433], [0.083, 10.194, -11.43], [0.16, 1.907, -11.348], [3.857, 6.1, -11.359], [7.976, 6.129, -11.361], [4.06, 1.882, -11.354], [6.018, 10.019, -10.085], [6.115, 1.983, -9.957], [5.919, 6.033, -9.96], [2.01, 10.016, -9.92], [1.929, 6.058, -9.851], [2.087, 1.958, -9.842], [6.034, 11.991, -8.559], [6.0, 8.049, -8.558], [6.016, 4.008, -8.552], [2.007, 4.008, -8.496], [2.045, 11.99, -8.46], [1.97, 8.046, -8.457], [0.002, 12.01, -7.102], [4.012, 8.034, -7.101], [8.009, 4.003, -7.094], [4.023, 4.014, -7.094], [7.979, 8.021, -7.082], [4.054, 12.023, -7.083], [4.02, 2.007, -5.672], [4.018, 6.021, -5.676], [4.02, 10.022, -5.662], [8.012, 1.994, -5.677], [8.01, 6.008, -5.671], [8.01, 10.021, -5.662], [6.015, 10.024, -4.253], [6.015, 2.005, -4.253], [6.015, 6.015, -4.253], [2.005, 10.024, -4.253], [2.005, 2.005, -4.253], [2.005, 6.015, -4.253], [6.015, 0.0, -2.835], [6.015, 4.01, -2.835], [6.015, 8.019, -2.835], [2.005, 12.029, -2.835], [2.005, 4.01, -2.835], [2.005, 8.019, -2.835], [0.0, 8.019, -1.418], [0.0, 0.0, -1.418], [0.0, 4.01, -1.418], [4.01, 8.019, -1.418], [4.01, 0.0, -1.418], [4.01, 4.01, -1.418], [0.0, 10.024, 0.0], [0.0, 2.005, 0.0], [0.0, 6.015, 0.0], [4.01, 10.024, 0.0], [4.01, 2.005, 0.0], [4.01, 6.015, 0.0], [2.005, 6.015, 1.418], [2.005, 10.024, 1.418], [2.005, 2.005, 1.418], [6.015, 6.015, 1.418], [6.015, 10.024, 1.418], [6.015, 2.005, 1.418], [2.005, 8.019, 2.835], [2.005, 12.029, 2.835], [2.005, 4.01, 2.835], [6.015, 8.019, 2.835], [6.015, 12.029, 2.835], [6.015, 4.01, 2.835], [4.01, 4.01, 4.253], [4.01, 8.019, 4.253], [4.01, 0.0, 4.253], [8.019, 4.01, 4.253], [8.019, 8.019, 4.253], [8.019, 0.0, 4.253], [3.996, 6.022, 5.673], [3.994, 10.018, 5.672], [4.021, 2.006, 5.659], [8.031, 6.02, 5.672], [8.029, 10.016, 5.672], [8.005, 2.004, 5.658], [2.002, 2.009, 7.048], [6.014, 6.009, 7.074], [6.011, 10.034, 7.075], [6.013, 2.009, 7.107], [2.003, 6.058, 7.129], [2.002, 9.985, 7.129], [1.983, 12.041, 8.464], [2.018, 4.002, 8.466], [6.012, 8.02, 8.476], [6.032, 4.023, 8.506], [5.991, 12.02, 8.504], [2.003, 8.02, 8.636], [3.997, 3.993, 9.899], [0.004, 0.024, 9.9], [0.052, 4.048, 9.911], [3.95, 11.998, 9.904], [7.913, 8.047, 10.007], [4.113, 8.0, 10.007], [4.133, 1.979, 11.318], [7.875, 2.035, 11.321], [4.064, 5.927, 11.391], [7.957, 10.116, 11.392], [-0.006, 6.002, 11.403], [4.008, 10.045, 11.392], [1.994, 2.012, 12.767], [6.056, 5.049, 12.957], [5.956, 10.983, 12.961], [2.054, 6.555, 13.0], [1.956, 9.474, 12.99], [6.002, 2.002, 13.036], [7.41, 8.919, 15.101], [4.533, 7.145, 15.157], [4.65, 1.027, 15.178], [7.332, 2.996, 15.184], [4.759, 10.026, 15.336], [7.195, 6.039, 15.328], [2.049, 11.222, 15.236], [1.9, 4.87, 15.294], [1.984, 2.031, 15.418], [0.663, 7.134, 17.437], [3.32, 3.091, 17.604], [6.022, 11.163, 17.546], [3.285, 9.009, 17.495], [5.897, 4.876, 17.51], [0.622, 0.948, 17.577], [3.281, 6.03, 17.534], [5.975, 2.004, 17.533], [0.648, 10.077, 17.447], [4.62, 7.162, 19.774], [7.352, 2.971, 19.807], [2.027, 11.111, 19.761], [7.287, 9.114, 19.733], [1.971, 4.921, 19.832], [4.573, 0.954, 19.785], [7.311, 6.041, 19.628], [1.958, 1.996, 19.889], [4.645, 10.065, 19.817]]}, "structure_relaxed_in_r2scan": {"lattice_angstrom": [[8.019, 0.0, 0.0], [0.0, 12.029, 0.0], [1.216, 2.005, 37.609]], "species": ["In", "In", "Au", "Au", "In", "In", "In", "In", "Au", "Au", "In", "In", "Au", "Au", "In", "In", "In", "In", "As", "As", "As", "As", "As", "As", "Ga", "Ga", "Ga", "Ga", "Ga", "Ga", "As", "As", "As", "As", "As", "As", "Ga", "Ga", "Ga", "Ga", "Ga", "Ga", "As", "As", "As", "As", "As", "As", "Ga", "Ga", "Ga", "Ga", "Ga", "Ga", "As", "As", "As", "As", "As", "As", "Ga", "Ga", "Ga", "Ga", "Ga", "Ga", "As", "As", "As", "As", "As", "As", "Ga", "Ga", "Ga", "Ga", "Ga", "Ga", "As", "As", "As", "As", "As", "As", "Ga", "Ga", "Ga", "Ga", "Ga", "Ga", "As", "As", "As", "As", "As", "As", "Ga", "Ga", "Ga", "Ga", "Ga", "Ga", "As", "As", "As", "As", "As", "As", "Ga", "Ga", "Ga", "Ga", "Ga", "Ga", "As", "As", "As", "As", "As", "As", "In", "In", "In", "In", "In", "Au", "In", "In", "In", "In", "Au", "Au", "In", "In", "Au", "In", "In", "In", "In", "In", "In", "Au", "Au", "Au", "In", "In", "In", "In", "In", "In", "Au", "Au", "Au"], "cartesian_positions_angstrom": [[4.444, 2.776, -15.968], [7.65, 5.271, -15.912], [4.584, 11.965, -15.526], [7.504, 8.087, -15.563], [7.396, 10.859, -15.365], [4.666, 9.165, -15.37], [2.267, 6.893, -15.348], [1.807, 1.089, -15.261], [2.021, 3.969, -15.29], [6.02, 4.025, -14.111], [6.11, 1.327, -13.577], [5.951, 6.736, -13.611], [3.542, 7.968, -13.152], [0.466, 0.017, -13.124], [3.307, 11.848, -12.937], [0.746, 8.193, -12.975], [3.558, 3.973, -12.903], [0.473, 4.04, -12.895], [3.939, 9.837, -11.416], [0.061, 10.173, -11.414], [0.102, 1.93, -11.356], [3.877, 6.081, -11.363], [7.993, 6.129, -11.366], [4.012, 1.896, -11.342], [6.01, 10.018, -10.076], [6.072, 2.001, -9.95], [5.932, 6.016, -9.967], [1.999, 10.019, -9.926], [1.944, 6.062, -9.857], [2.05, 1.952, -9.844], [6.021, 11.996, -8.564], [6.001, 8.042, -8.564], [6.008, 4.012, -8.539], [1.993, 4.009, -8.503], [2.025, 11.988, -8.46], [1.976, 8.051, -8.46], [-0.015, 12.011, -7.1], [4.017, 8.032, -7.1], [8.001, 4.003, -7.089], [4.014, 4.014, -7.093], [7.976, 8.023, -7.086], [4.047, 12.022, -7.086], [4.016, 2.005, -5.678], [4.015, 6.022, -5.68], [4.018, 10.024, -5.666], [8.012, 1.993, -5.68], [8.012, 6.012, -5.676], [8.009, 10.021, -5.665], [6.015, 10.024, -4.253], [6.015, 2.005, -4.253], [6.015, 6.015, -4.253], [2.005, 10.024, -4.253], [2.005, 2.005, -4.253], [2.005, 6.015, -4.253], [6.015, 0.0, -2.835], [6.015, 4.01, -2.835], [6.015, 8.019, -2.835], [2.005, 12.029, -2.835], [2.005, 4.01, -2.835], [2.005, 8.019, -2.835], [0.0, 8.019, -1.418], [0.0, 0.0, -1.418], [0.0, 4.01, -1.418], [4.01, 8.019, -1.418], [4.01, 0.0, -1.418], [4.01, 4.01, -1.418], [0.0, 10.024, 0.0], [0.0, 2.005, 0.0], [0.0, 6.015, 0.0], [4.01, 10.024, 0.0], [4.01, 2.005, 0.0], [4.01, 6.015, 0.0], [2.005, 6.015, 1.418], [2.005, 10.024, 1.418], [2.005, 2.005, 1.418], [6.015, 6.015, 1.418], [6.015, 10.024, 1.418], [6.015, 2.005, 1.418], [2.005, 8.019, 2.835], [2.005, 12.029, 2.835], [2.005, 4.01, 2.835], [6.015, 8.019, 2.835], [6.015, 12.029, 2.835], [6.015, 4.01, 2.835], [4.01, 4.01, 4.253], [4.01, 8.019, 4.253], [4.01, 0.0, 4.253], [8.019, 4.01, 4.253], [8.019, 8.019, 4.253], [8.019, 0.0, 4.253], [3.999, 6.023, 5.676], [3.997, 10.019, 5.675], [4.022, 2.006, 5.662], [8.037, 6.022, 5.674], [8.034, 10.017, 5.675], [8.01, 2.004, 5.66], [2.005, 2.005, 7.048], [6.02, 6.007, 7.066], [6.017, 10.04, 7.068], [6.019, 2.005, 7.098], [2.008, 6.059, 7.132], [2.006, 9.986, 7.131], [1.993, 12.043, 8.471], [2.019, 3.999, 8.466], [6.025, 8.024, 8.463], [6.038, 4.024, 8.496], [6.004, 12.021, 8.502], [2.01, 8.023, 8.646], [4.007, 3.994, 9.882], [0.013, 0.02, 9.902], [0.049, 4.046, 9.907], [3.968, 12.0, 9.901], [7.915, 8.04, 10.006], [4.132, 8.007, 9.995], [4.149, 1.99, 11.293], [7.903, 2.034, 11.309], [4.09, 5.934, 11.364], [7.952, 10.107, 11.392], [-0.018, 6.0, 11.391], [4.052, 10.048, 11.38], [2.025, 2.049, 12.744], [6.046, 5.032, 12.95], [5.981, 11.032, 12.962], [2.064, 6.549, 12.961], [1.991, 9.484, 12.963], [6.021, 2.008, 13.036], [7.416, 8.913, 15.037], [4.539, 7.115, 15.109], [4.64, 1.067, 15.169], [7.336, 2.966, 15.203], [4.734, 10.073, 15.312], [7.217, 5.954, 15.331], [2.01, 11.217, 15.265], [1.93, 4.873, 15.285], [1.99, 2.034, 15.418], [0.638, 7.115, 17.452], [3.307, 3.105, 17.618], [6.002, 11.144, 17.57], [3.297, 8.999, 17.463], [5.911, 4.883, 17.556], [0.612, 0.951, 17.569], [3.289, 6.05, 17.534], [5.958, 1.981, 17.575], [0.618, 10.059, 17.469], [4.606, 7.142, 19.812], [7.342, 2.956, 19.855], [1.985, 11.105, 19.82], [7.271, 9.08, 19.763], [1.945, 4.951, 19.831], [4.537, 0.935, 19.82], [7.288, 6.066, 19.688], [1.948, 2.007, 19.915], [4.616, 10.038, 19.848]]}}, {"contact_face": "(100)", "contact_strains_percent": [-3.5, -3.5], "area_angstrom2": 80.4, "formula": "As45Au16Ga40In37", "electron_barrier_eV": 0.88, "hole_barrier_eV": 0.35, "interface_energy_J_per_m2": 0.79, "rough_electron_barriers_at_the_semiconductors_upper_and_lower_faces_from_the_field_in_its_middle_eV": [0.76, 1.0], "k_mesh": [4, 4, 1], "largest_force_eV_per_angstrom": 0.043, "relaxation_settled": true, "thickest_mixed_layer_angstrom": 0.0, "contact_atoms": 53, "contact_atoms_over_3.6_angstrom_from_the_semiconductors": 42, "structure_from_the_learned_potential": {"lattice_angstrom": [[4.01, 8.019, 0.0], [-8.019, 4.01, 0.0], [-2.011, -3.017, 40.739]], "species": ["Au", "Au", "Au", "Au", "In", "In", "In", "In", "In", "In", "In", "As", "As", "As", "As", "As", "Ga", "Ga", "Ga", "Ga", "Ga", "As", "As", "As", "As", "As", "Ga", "Ga", "Ga", "Ga", "Ga", "As", "As", "As", "As", "As", "Ga", "Ga", "Ga", "Ga", "Ga", "As", "As", "As", "As", "As", "Ga", "Ga", "Ga", "Ga", "Ga", "As", "As", "As", "As", "As", "Ga", "Ga", "Ga", "Ga", "Ga", "As", "As", "As", "As", "As", "Ga", "Ga", "Ga", "Ga", "Ga", "As", "As", "As", "As", "As", "Ga", "Ga", "Ga", "Ga", "Ga", "As", "As", "As", "As", "As", "Ga", "Ga", "Ga", "Ga", "Ga", "As", "As", "As", "As", "As", "In", "In", "In", "In", "In", "In", "Au", "Au", "Au", "Au", "In", "In", "In", "In", "In", "In", "In", "In", "Au", "Au", "Au", "Au", "In", "In", "In", "In", "In", "In", "In", "In", "Au", "Au", "Au", "Au", "In", "In", "In", "In", "In", "In", "In", "In"], "cartesian_positions_angstrom": [[-3.927, 11.133, -15.486], [-0.079, 8.917, -15.471], [-6.081, 7.244, -15.092], [-1.928, 4.776, -15.084], [-5.979, 4.582, -14.221], [-2.037, 7.437, -14.218], [0.002, 4.002, -13.223], [-4.493, 7.988, -12.984], [-3.522, 4.019, -12.99], [0.595, 8.084, -12.939], [3.412, 7.94, -12.947], [0.02, 5.984, -11.426], [-0.012, 2.017, -11.428], [-4.004, 6.004, -11.302], [-4.074, 9.979, -11.328], [-3.94, 2.037, -11.323], [-1.976, 6.056, -9.957], [-2.004, 10.02, -9.981], [-6.036, 5.966, -9.957], [1.967, 5.983, -9.907], [-1.96, 2.03, -9.908], [-6.041, 3.985, -8.52], [-1.976, 8.036, -8.52], [2.007, 8.016, -8.508], [-1.977, 4.042, -8.51], [-6.038, 7.979, -8.51], [-4.01, 8.009, -7.118], [-4.007, 4.016, -7.119], [0.014, 8.037, -7.086], [3.999, 7.999, -7.085], [0.002, 4.008, -7.073], [-4.008, 2.021, -5.671], [-4.009, 6.012, -5.68], [-4.011, 10.004, -5.671], [-0.002, 1.992, -5.666], [0.003, 6.022, -5.666], [2.005, 6.015, -4.253], [-2.005, 2.005, -4.253], [-2.005, 6.015, -4.253], [-2.005, 10.024, -4.253], [-6.015, 6.015, -4.253], [2.005, 8.019, -2.835], [-2.005, 4.01, -2.835], [-2.005, 8.019, -2.835], [-6.015, 4.01, -2.835], [2.005, 4.01, -2.835], [-4.01, 8.019, -1.418], [4.01, 8.019, -1.418], [0.0, 4.01, -1.418], [0.0, 8.019, -1.418], [-4.01, 4.01, -1.418], [-4.01, 10.024, 0.0], [0.0, 2.005, 0.0], [0.0, 6.015, 0.0], [-4.01, 2.005, 0.0], [-4.01, 6.015, 0.0], [-2.005, 6.015, 1.418], [-2.005, 10.024, 1.418], [-6.015, 6.015, 1.418], [2.005, 6.015, 1.418], [-2.005, 2.005, 1.418], [-2.005, 8.019, 2.835], [-6.015, 4.01, 2.835], [2.005, 4.01, 2.835], [2.005, 8.019, 2.835], [-2.005, 4.01, 2.835], [0.0, 4.01, 4.253], [0.0, 8.019, 4.253], [-4.01, 4.01, 4.253], [-4.01, 8.019, 4.253], [0.0, 0.0, 4.253], [0.015, 6.008, 5.682], [-4.011, 2.004, 5.635], [-4.028, 6.021, 5.682], [-4.037, 10.036, 5.688], [0.025, 1.992, 5.688], [-1.994, 10.105, 7.043], [-2.019, 1.929, 7.043], [-2.007, 6.017, 7.066], [1.99, 5.997, 7.161], [-6.002, 6.037, 7.161], [-1.987, 8.098, 8.398], [-2.03, 3.935, 8.397], [-5.961, 4.018, 8.578], [1.948, 8.014, 8.577], [-6.016, 8.021, 8.646], [-0.138, 3.93, 9.922], [-3.877, 8.106, 9.926], [-8.021, 4.016, 9.928], [-0.118, 8.111, 9.978], [-3.897, 3.918, 9.98], [-3.261, 6.036, 11.168], [-0.759, 5.995, 11.171], [-3.985, 10.087, 11.386], [-0.041, 1.952, 11.388], [-0.003, 10.023, 11.559], [-2.025, 10.584, 13.229], [-1.997, 1.455, 13.24], [2.572, 5.387, 13.476], [-6.595, 6.658, 13.473], [-3.46, 6.463, 13.816], [-0.566, 5.574, 13.821], [-5.308, 4.696, 14.923], [1.283, 7.337, 14.932], [-0.875, 3.154, 15.134], [-3.147, 8.887, 15.126], [-4.108, 6.926, 16.898], [0.085, 5.108, 16.918], [-6.089, 2.87, 16.82], [-1.943, 1.145, 16.825], [-6.99, 5.978, 16.825], [-3.103, 4.03, 16.585], [-5.054, 10.055, 16.83], [-0.922, 8.012, 16.583], [-4.019, 2.008, 18.48], [-8.02, 4.005, 18.559], [-2.014, 6.038, 18.473], [-6.015, 7.999, 18.639], [-3.02, 4.018, 20.183], [-7.017, 5.979, 20.314], [-1.022, 8.036, 20.212], [-4.996, 10.03, 20.29], [-5.993, 3.0, 20.243], [-2.04, 1.003, 20.221], [-3.977, 7.009, 20.327], [-0.046, 5.019, 20.274], [0.955, 7.046, 21.954], [-2.94, 9.078, 22.027], [-1.012, 2.97, 21.954], [-5.039, 4.945, 22.018], [-2.013, 0.993, 23.767], [-6.012, 3.002, 23.964], [-0.01, 5.002, 23.666], [-4.008, 7.011, 23.626], [-1.01, 7.993, 23.801], [-4.979, 10.202, 23.611], [-3.057, 3.817, 23.62], [-7.02, 6.02, 23.789]]}, "structure_relaxed_in_r2scan": {"lattice_angstrom": [[4.01, 8.019, 0.0], [-8.019, 4.01, 0.0], [-2.029, -3.006, 40.691]], "species": ["Au", "Au", "Au", "Au", "In", "In", "In", "In", "In", "In", "In", "As", "As", "As", "As", "As", "Ga", "Ga", "Ga", "Ga", "Ga", "As", "As", "As", "As", "As", "Ga", "Ga", "Ga", "Ga", "Ga", "As", "As", "As", "As", "As", "Ga", "Ga", "Ga", "Ga", "Ga", "As", "As", "As", "As", "As", "Ga", "Ga", "Ga", "Ga", "Ga", "As", "As", "As", "As", "As", "Ga", "Ga", "Ga", "Ga", "Ga", "As", "As", "As", "As", "As", "Ga", "Ga", "Ga", "Ga", "Ga", "As", "As", "As", "As", "As", "Ga", "Ga", "Ga", "Ga", "Ga", "As", "As", "As", "As", "As", "Ga", "Ga", "Ga", "Ga", "Ga", "As", "As", "As", "As", "As", "In", "In", "In", "In", "In", "In", "Au", "Au", "Au", "Au", "In", "In", "In", "In", "In", "In", "In", "In", "Au", "Au", "Au", "Au", "In", "In", "In", "In", "In", "In", "In", "In", "Au", "Au", "Au", "Au", "In", "In", "In", "In", "In", "In", "In", "In"], "cartesian_positions_angstrom": [[-3.954, 11.118, -15.463], [-0.039, 8.934, -15.427], [-6.102, 7.254, -15.097], [-1.925, 4.779, -15.098], [-5.995, 4.585, -14.221], [-2.014, 7.449, -14.213], [-0.006, 4.013, -13.205], [-4.509, 7.985, -12.986], [-3.521, 4.032, -12.986], [0.589, 8.098, -12.893], [3.408, 7.939, -12.934], [0.024, 5.987, -11.395], [-0.027, 2.025, -11.411], [-4.005, 6.011, -11.289], [-4.063, 9.972, -11.318], [-3.958, 2.064, -11.296], [-1.973, 6.059, -9.946], [-2.008, 10.028, -9.961], [-6.048, 5.973, -9.956], [1.982, 5.977, -9.892], [-1.974, 2.041, -9.89], [-6.045, 3.993, -8.513], [-1.977, 8.042, -8.51], [2.007, 8.019, -8.504], [-1.982, 4.052, -8.497], [-6.035, 7.976, -8.5], [-4.009, 8.011, -7.11], [-4.011, 4.017, -7.113], [0.013, 8.036, -7.081], [3.997, 8.006, -7.079], [0.002, 4.011, -7.066], [-4.009, 2.021, -5.671], [-4.009, 6.014, -5.676], [-4.01, 10.009, -5.671], [-0.004, 1.998, -5.663], [0.005, 6.024, -5.663], [2.005, 6.015, -4.253], [-2.005, 2.005, -4.253], [-2.005, 6.015, -4.253], [-2.005, 10.024, -4.253], [-6.015, 6.015, -4.253], [2.005, 8.019, -2.835], [-2.005, 4.01, -2.835], [-2.005, 8.019, -2.835], [-6.015, 4.01, -2.835], [2.005, 4.01, -2.835], [-4.01, 8.019, -1.418], [4.01, 8.019, -1.418], [0.0, 4.01, -1.418], [0.0, 8.019, -1.418], [-4.01, 4.01, -1.418], [-4.01, 10.024, 0.0], [0.0, 2.005, 0.0], [0.0, 6.015, 0.0], [-4.01, 2.005, 0.0], [-4.01, 6.015, 0.0], [-2.005, 6.015, 1.418], [-2.005, 10.024, 1.418], [-6.015, 6.015, 1.418], [2.005, 6.015, 1.418], [-2.005, 2.005, 1.418], [-2.005, 8.019, 2.835], [-6.015, 4.01, 2.835], [2.005, 4.01, 2.835], [2.005, 8.019, 2.835], [-2.005, 4.01, 2.835], [0.0, 4.01, 4.253], [0.0, 8.019, 4.253], [-4.01, 4.01, 4.253], [-4.01, 8.019, 4.253], [0.0, 0.0, 4.253], [0.017, 6.006, 5.683], [-4.012, 2.005, 5.635], [-4.029, 6.022, 5.684], [-4.035, 10.037, 5.69], [0.023, 1.992, 5.69], [-1.992, 10.109, 7.044], [-2.022, 1.923, 7.043], [-2.005, 6.012, 7.068], [1.992, 5.993, 7.161], [-6.005, 6.037, 7.161], [-1.985, 8.097, 8.392], [-2.025, 3.93, 8.4], [-5.963, 4.021, 8.574], [1.95, 8.01, 8.572], [-6.018, 8.019, 8.647], [-0.137, 3.918, 9.934], [-3.876, 8.106, 9.922], [-8.022, 4.014, 9.923], [-0.114, 8.098, 9.969], [-3.899, 3.925, 9.975], [-3.25, 6.041, 11.164], [-0.764, 5.988, 11.167], [-3.967, 10.088, 11.37], [-0.044, 1.938, 11.393], [-0.01, 10.016, 11.527], [-2.009, 10.594, 13.221], [-2.019, 1.483, 13.238], [2.601, 5.404, 13.48], [-6.61, 6.681, 13.49], [-3.457, 6.468, 13.813], [-0.578, 5.597, 13.827], [-5.29, 4.712, 14.926], [1.274, 7.333, 14.936], [-0.877, 3.15, 15.136], [-3.153, 8.913, 15.13], [-4.065, 6.941, 16.91], [0.065, 5.096, 16.928], [-6.088, 2.889, 16.841], [-1.953, 1.142, 16.845], [-6.976, 5.973, 16.814], [-3.101, 4.024, 16.596], [-5.064, 10.068, 16.816], [-0.937, 8.014, 16.605], [-4.017, 2.026, 18.481], [-8.032, 4.006, 18.545], [-2.001, 6.042, 18.499], [-6.006, 7.988, 18.595], [-3.03, 4.048, 20.197], [-7.02, 5.984, 20.294], [-1.015, 8.048, 20.225], [-5.0, 10.004, 20.267], [-5.996, 3.028, 20.23], [-2.043, 0.982, 20.203], [-3.982, 7.023, 20.325], [-0.03, 5.001, 20.277], [0.965, 7.026, 21.936], [-2.935, 9.077, 21.993], [-1.041, 2.95, 21.919], [-5.042, 4.996, 22.016], [-2.025, 0.987, 23.704], [-6.024, 3.021, 23.894], [-0.032, 5.0, 23.629], [-4.002, 7.034, 23.637], [-1.001, 7.994, 23.741], [-4.969, 10.182, 23.561], [-3.05, 3.851, 23.581], [-7.052, 6.027, 23.742]]}}], "notes_on_the_results": {"notes": ["in cells 1, 2 and 3 the two interfaces together are rich in the semiconductor's anions, as the search could choose among a face's endings and add atoms; a real contact with fewer to draw on could have another barrier", "the chemical potentials given are in the middle of the range that the two crystals allow; the search could add or remove atoms at those, as if from a reservoir, and the interface energy includes what that gained; had the two crystals been their only source, with pure elements left over, the same cells would give about 1.0 J/m², or less if those elements reacted in turn", "the calculated gap is 0.2 to 0.4 eV narrower than the measured one"]}, "run_times": ["structure search with the learned potential PET-MAD, 3 runs (138 to 153 atoms): 466 to 616 s each on 16 vCPUs (AMD EPYC, Intel Xeon).", "r²SCAN relaxation in our DFT code, 3 runs (138 to 153 atoms): 189 to 259 s each on 16 vCPUs (AMD EPYC).", "r²SCAN single point in our DFT code (148 atoms): 262 s on 60 vCPUs (AMD EPYC).", "r²SCAN single point in our DFT code, 2 runs (138 to 153 atoms): 144 to 193 s each on 60 vCPUs (AMD EPYC)."]}